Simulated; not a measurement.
{"formula": "Ba2PtF6", "space_group": "Cmce", "property": "electronic permittivity and Born charges", "method": {"name": "HSE06 perturbation theory, with the ions held, on the structure from r²SCAN", "program": "dft", "known_error": "In our tests of HSE06 on 19 crystals without moments, the electronic permittivity was typically 2% from the measured one, and at worst 35% too low."}, "notes": ["The indices and the reflectance, at normal incidence, hold well below the gap and above the vibrations, and the polarisability is by Clausius and Mossotti's relation. A single permittivity is a mean over directions, and the single index and the reflectance follow from the mean electronic permittivity. The principal indices are listed lowest first, and the birefringence is their spread.", "Tensors have x along a and y in the plane of a and b, and a Born tensor is that of the atom at its site's listed position, with a row for each direction of the field. An element's sites are numbered in the structure's order.", "The structure's stability wasn't tested in HSE06.", "The values leave out spin–orbit coupling.", "The remaining notes are on the crystal's structure and ground state.", "In our tests on compounds of Rh, Ir, Pd, Pt or Au with oxygen or a halogen, the gap in r²SCAN was typically 30 to 50% narrower than HSE06's, which may itself be too wide.", "With spin–orbit coupling a gap in r²SCAN is usually too narrow, so it needn't be nearer the real one than the gap without."], "values": {"electronic_permittivity": 2.4, "refractive_index": 1.55, "principal_refractive_indices": [1.547, 1.547, 1.555], "birefringence": 0.008, "reflectance_below_the_gap": 0.046, "electronic_polarisability_Å3_per_formula_unit": 12.6, "electronic_permittivity_tensor": [[2.42, 0, 0], [0, 2.39, 0], [0, 0, 2.39]], "born_charges_e": [{"site": "Ba", "mean": 2.7, "tensor": [[2.63, 0, 0], [0, 2.73, 0.11], [0, -0.05, 2.74]]}, {"site": "Pt", "mean": 1.57, "tensor": [[2.36, 0, 0], [0, 1.17, -1.13], [0, -1.13, 1.17]]}, {"site": "F1", "mean": -1.33, "tensor": [[-1.39, 0, 0.05], [0, -1.31, 0], [0.06, 0, -1.31]]}, {"site": "F2", "mean": -1.07, "tensor": [[-1.21, -0.44, 0.45], [-0.47, -1.01, 0.18], [0.48, 0.18, -1.01]]}]}, "structure": {"cell": {"a": 16.943, "b": 6.256, "c": 6.25}, "sites": [["Ba", "8d", 0.3393, 0, 0], ["Pt", "4a", 0, 0, 0], ["F", "8e", 0.25, 0.2428, 0.25], ["F", "16g", 0.0852, 0.1538, 0.8458]], "relaxed_in": "r²SCAN", "starting_structure": "a guess, made by putting other elements into another crystal's structure, and relaxing or resizing it with learned potentials"}, "ground_state": {"method": "r²SCAN", "program": "dft", "energy_above_hull_meV_per_atom": 72, "magnetic_order": "none"}, "run_times": {"this_property": ["HSE06 single point (18 atoms, 15 k-points): 8 s on 16 vCPUs (AMD EPYC).", "HSE06 DFPT permittivity and Born charges with their ground state (18 atoms, 15 k-points, further k-points of its own for the field's response): 64 s on 16 vCPUs (Intel Xeon).", "Together these used 19 vCPU-minutes."]}}